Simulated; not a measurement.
{"material": "amorphous Hf₀.₈Y₀.₂O₁.₃₈N₀.₃₅ on GaN", "family": "amorphous insulators on GaN and silicon carbide", "design": {"channel": "GaN", "host": "Hf", "guest": "Y", "share": 0.2, "nitrogen": 0.2}, "what": "one periodic stack of amorphous Hf₀.₈Y₀.₂O₁.₃₈N₀.₃₅ and GaN(0001), with two interfaces", "formula": "Ga120Hf32Y8H18N136O61", "method": "Quenched from the melt with the learned potential PET-MAD, and partly relaxed in r²SCAN with the channel's inner planes held. The barriers use this stack's line-up, HSE06 edges for the channel, and dielectric-dependent PBE0 edges for the vibrating glass. The channel is two mirrored halves, whose backs are capped with hydrogen and face each other across a gap.", "check_against_measurements": {"summary": "Barriers for holes were compared with 18 photoemission values from three groups, mostly of simple oxides on GaN. A change of insulator within one group's values was 0.63 eV off, against 1.03 eV for predicting no change, but among the metal oxides alone it was hardly better than predicting no change. Barriers for electrons failed the same check (1.6 eV off, no better than no change), and oxynitrides, the interface's own dipole and the other properties are unchecked.", "properties": {"barrier for holes": {"bar": "missed, with an error in a change of 0.63 eV, where 0.5 was allowed and predicting no change gives 1.03", "least_change_taken_as_resolved": "0.65 eV"}}, "failed": {"barrier for electrons": "an error in a change of 1.63 eV, against a bar of 0.50 and 1.60 for predicting no change"}}, "known_limit": "Against 12 measured cases on GaN and SiC, ten of this method's conduction edges were within about 0.8 eV, as often high as low. MgO's was about 3 eV too low, and that of an oxide of Al and Ti 1.5 eV too high. So a change in the barrier for electrons between insulators was no better than predicting none.", "caveats": ["By our own rule, a cell is partly crystallised if its cations' strongest Bragg peak is over half a perfect crystal's. Glassy ones have 0.15 to 0.4 of it, and some lie between.", "The hybrid's gaps of these glasses can miss those of real films by about 2 eV either way. Silica's is 9.9 eV against a measured 8.9 (Afanas'ev and Stesmans, 2000), and MgO's barriers on GaN are 2.3 eV for holes and 0.1 for electrons, against a measured 1.2 and 2.8 (Supardan and colleagues, 2019)."], "against_photoemission": "This very pair wasn't compared. In the check's HfO₂ on GaN, the barrier for holes is 0.31 eV above the median of 2 series of measurements (whose values span 1.3 eV). Nitrogen moves the valence edge, and this design may miss by another amount.", "quench_ps": 13.8, "partly_crystallised": false, "strongest_bragg_peak_of_the_cations": 0.319, "barriers_ev": {"electrons": 1.735, "holes": -0.125}, "r2scan_gap_at_one_k_point_ev": 1.653, "largest_force_left_ev_angstrom": 1.024, "structure_from_learned_potential": {"lattice_angstrom": [[9.567, 5.524, 0.0], [-9.567, 5.524, 0.0], [0.0, 0.0, 45.562]], "sites_fractional": [["Ga", 0.9934, 0.4934, 0.6173], ["Ga", 0.1538, 0.8286, 0.6143], ["Ga", 0.9934, 0.9979, 0.6175], ["Ga", 0.1627, 0.329, 0.6187], ["Ga", 0.3289, 0.6624, 0.6158], ["Ga", 0.3252, 0.1572, 0.6195], ["Ga", 0.4935, 0.4972, 0.6149], ["Ga", 0.6579, 0.826, 0.6145], ["Ga", 0.4877, 0.9891, 0.6158], ["Ga", 0.6608, 0.3286, 0.6072], ["Ga", 0.8245, 0.6644, 0.6165], ["Ga", 0.8297, 0.1638, 0.6143], ["N", 0.1592, 0.6613, 0.6031], ["N", 0.3244, 0.9953, 0.6014], ["N", 0.1629, 0.1634, 0.603], ["N", 0.3254, 0.4937, 0.6017], ["N", 0.4923, 0.8277, 0.6007], ["N", 0.492, 0.3266, 0.6023], ["N", 0.66, 0.6605, 0.6006], ["N", 0.8269, 0.9961, 0.6015], ["N", 0.6585, 0.1594, 0.6018], ["N", 0.8296, 0.4971, 0.6021], ["N", 0.9894, 0.8309, 0.6011], ["N", 0.9975, 0.3307, 0.6022], ["Ga", 0.1663, 0.6663, 0.5593], ["Ga", 0.3321, 0.0001, 0.559], ["Ga", 0.1661, 0.1663, 0.56], ["Ga", 0.3315, 0.4988, 0.559], ["Ga", 0.499, 0.8323, 0.5584], ["Ga", 0.4961, 0.3322, 0.5582], ["Ga", 0.6663, 0.6662, 0.5585], ["Ga", 0.8333, 0.999, 0.5589], ["Ga", 0.6656, 0.1634, 0.5578], ["Ga", 0.8356, 0.5023, 0.5582], ["Ga", 0.9987, 0.834, 0.5588], ["Ga", 0.0011, 0.3335, 0.5592], ["N", 0.0, 0.5, 0.5448], ["N", 0.1667, 0.8333, 0.5448], ["N", 0.0, 0.0, 0.5448], ["N", 0.1667, 0.3333, 0.5448], ["N", 0.3333, 0.6667, 0.5448], ["N", 0.3333, 0.1667, 0.5448], ["N", 0.5, 0.5, 0.5448], ["N", 0.6667, 0.8333, 0.5448], ["N", 0.5, 0.0, 0.5448], ["N", 0.6667, 0.3333, 0.5448], ["N", 0.8333, 0.6667, 0.5448], ["N", 0.8333, 0.1667, 0.5448], ["Ga", 0.0, 0.5, 0.5018], ["Ga", 0.1667, 0.8333, 0.5018], ["Ga", 0.0, 0.0, 0.5018], ["Ga", 0.1667, 0.3333, 0.5018], ["Ga", 0.3333, 0.6667, 0.5018], ["Ga", 0.3333, 0.1667, 0.5018], ["Ga", 0.5, 0.5, 0.5018], ["Ga", 0.6667, 0.8333, 0.5018], ["Ga", 0.5, 0.0, 0.5018], ["Ga", 0.6667, 0.3333, 0.5018], ["Ga", 0.8333, 0.6667, 0.5018], ["Ga", 0.8333, 0.1667, 0.5018], ["N", 0.1667, 0.6667, 0.4878], ["N", 0.3333, 1.0, 0.4878], ["N", 0.1667, 0.1667, 0.4878], ["N", 0.3333, 0.5, 0.4878], ["N", 0.5, 0.8333, 0.4878], ["N", 0.5, 0.3333, 0.4878], ["N", 0.6667, 0.6667, 0.4878], ["N", 0.8333, 1.0, 0.4878], ["N", 0.6667, 0.1667, 0.4878], ["N", 0.8333, 0.5, 0.4878], ["N", 0.0, 0.8333, 0.4878], ["N", 1.0, 0.3333, 0.4878], ["Ga", 0.1667, 0.6667, 0.4448], ["Ga", 0.3333, 1.0, 0.4448], ["Ga", 0.1667, 0.1667, 0.4448], ["Ga", 0.3333, 0.5, 0.4448], ["Ga", 0.5, 0.8333, 0.4448], ["Ga", 0.5, 0.3333, 0.4448], ["Ga", 0.6667, 0.6667, 0.4448], ["Ga", 0.8333, 1.0, 0.4448], ["Ga", 0.6667, 0.1667, 0.4448], ["Ga", 0.8333, 0.5, 0.4448], ["Ga", 0.0, 0.8333, 0.4448], ["Ga", 1.0, 0.3333, 0.4448], ["N", 0.0, 0.5, 0.4308], ["N", 0.1667, 0.8333, 0.4308], ["N", 0.0, 0.0, 0.4308], ["N", 0.1667, 0.3333, 0.4308], ["N", 0.3333, 0.6667, 0.4308], ["N", 0.3333, 0.1667, 0.4308], ["N", 0.5, 0.5, 0.4308], ["N", 0.6667, 0.8333, 0.4308], ["N", 0.5, 0.0, 0.4308], ["N", 0.6667, 0.3333, 0.4308], ["N", 0.8333, 0.6667, 0.4308], ["N", 0.8333, 0.1667, 0.4308], ["Ga", 0.0, 0.5, 0.3878], ["Ga", 0.1667, 0.8333, 0.3878], ["Ga", 0.0, 0.0, 0.3878], ["Ga", 0.1667, 0.3333, 0.3878], ["Ga", 0.3333, 0.6667, 0.3878], ["Ga", 0.3333, 0.1667, 0.3878], ["Ga", 0.5, 0.5, 0.3878], ["Ga", 0.6667, 0.8333, 0.3878], ["Ga", 0.5, 0.0, 0.3878], ["Ga", 0.6667, 0.3333, 0.3878], ["Ga", 0.8333, 0.6667, 0.3878], ["Ga", 0.8333, 0.1667, 0.3878], ["N", 0.1667, 0.6667, 0.3737], ["N", 0.3333, 1.0, 0.3737], ["N", 0.1667, 0.1667, 0.3737], ["N", 0.3333, 0.5, 0.3737], ["N", 0.5, 0.8333, 0.3737], ["N", 0.5, 0.3333, 0.3737], ["N", 0.6667, 0.6667, 0.3737], ["N", 0.8333, 1.0, 0.3737], ["N", 0.6667, 0.1667, 0.3737], ["N", 0.8333, 0.5, 0.3737], ["N", 0.0, 0.8333, 0.3737], ["N", 1.0, 0.3333, 0.3737], ["H", 0.3333, 1.0, 0.3514], ["H", 0.1667, 0.1667, 0.3514], ["H", 0.3333, 0.5, 0.3514], ["H", 0.5, 0.8333, 0.3514], ["H", 0.6667, 0.6667, 0.3514], ["H", 0.6667, 0.1667, 0.3514], ["H", 0.8333, 0.5, 0.3514], ["H", 0.0, 0.8333, 0.3514], ["H", 1.0, 0.3333, 0.3514], ["Ga", 0.0058, 0.5108, 0.9981], ["Ga", 0.1728, 0.8364, 0.9997], ["Ga", 0.999, 0.0049, 0.9992], ["Ga", 0.1711, 0.3362, 0.0077], ["Ga", 0.3378, 0.6715, 0.999], ["Ga", 0.3344, 0.1676, 0.0004], ["Ga", 0.5033, 0.5018, 0.0001], ["Ga", 0.6642, 0.8299, 0.9961], ["Ga", 0.5059, 0.0082, 0.9993], ["Ga", 0.6781, 0.3477, 0.0009], ["Ga", 0.8398, 0.6768, 0.0003], ["Ga", 0.8347, 0.1648, 0.0066], ["N", 0.1718, 0.6688, 0.0139], ["N", 0.3377, 0.0029, 0.0146], ["N", 0.1673, 0.1686, 0.0154], ["N", 0.3366, 0.5046, 0.0145], ["N", 0.5034, 0.8384, 0.0125], ["N", 0.5033, 0.3349, 0.014], ["N", 0.6685, 0.6683, 0.0139], ["N", 0.8277, 0.9957, 0.0147], ["N", 0.6733, 0.1759, 0.014], ["N", 0.8448, 0.5116, 0.015], ["N", 0.0085, 0.8429, 0.0138], ["N", 0.002, 0.338, 0.0121], ["Ga", 0.1677, 0.6674, 0.0567], ["Ga", 0.3336, 0.9998, 0.057], ["Ga", 0.1667, 0.1646, 0.0582], ["Ga", 0.3362, 0.503, 0.0579], ["Ga", 0.5013, 0.8343, 0.056], ["Ga", 0.5002, 0.3336, 0.0569], ["Ga", 0.6674, 0.6674, 0.0566], ["Ga", 0.832, 0.9967, 0.0576], ["Ga", 0.6653, 0.1675, 0.0576], ["Ga", 0.8351, 0.5022, 0.0572], ["Ga", 0.0015, 0.8343, 0.0567], ["Ga", 0.9999, 0.3356, 0.0582], ["N", 0.0, 0.5, 0.071], ["N", 0.1667, 0.8333, 0.071], ["N", 0.0, 0.0, 0.071], ["N", 0.1667, 0.3333, 0.071], ["N", 0.3333, 0.6667, 0.071], ["N", 0.3333, 0.1667, 0.071], ["N", 0.5, 0.5, 0.071], ["N", 0.6667, 0.8333, 0.071], ["N", 0.5, 0.0, 0.071], ["N", 0.6667, 0.3333, 0.071], ["N", 0.8333, 0.6667, 0.071], ["N", 0.8333, 0.1667, 0.071], ["Ga", 0.0, 0.5, 0.114], ["Ga", 0.1667, 0.8333, 0.114], ["Ga", 0.0, 0.0, 0.114], ["Ga", 0.1667, 0.3333, 0.114], ["Ga", 0.3333, 0.6667, 0.114], ["Ga", 0.3333, 0.1667, 0.114], ["Ga", 0.5, 0.5, 0.114], ["Ga", 0.6667, 0.8333, 0.114], ["Ga", 0.5, 0.0, 0.114], ["Ga", 0.6667, 0.3333, 0.114], ["Ga", 0.8333, 0.6667, 0.114], ["Ga", 0.8333, 0.1667, 0.114], ["N", 0.1667, 0.6667, 0.1281], ["N", 0.3333, 1.0, 0.1281], ["N", 0.1667, 0.1667, 0.1281], ["N", 0.3333, 0.5, 0.1281], ["N", 0.5, 0.8333, 0.1281], ["N", 0.5, 0.3333, 0.1281], ["N", 0.6667, 0.6667, 0.1281], ["N", 0.8333, 1.0, 0.1281], ["N", 0.6667, 0.1667, 0.1281], ["N", 0.8333, 0.5, 0.1281], ["N", 0.0, 0.8333, 0.1281], ["N", 1.0, 0.3333, 0.1281], ["Ga", 0.1667, 0.6667, 0.171], ["Ga", 0.3333, 1.0, 0.171], ["Ga", 0.1667, 0.1667, 0.171], ["Ga", 0.3333, 0.5, 0.171], ["Ga", 0.5, 0.8333, 0.171], ["Ga", 0.5, 0.3333, 0.171], ["Ga", 0.6667, 0.6667, 0.171], ["Ga", 0.8333, 1.0, 0.171], ["Ga", 0.6667, 0.1667, 0.171], ["Ga", 0.8333, 0.5, 0.171], ["Ga", 0.0, 0.8333, 0.171], ["Ga", 1.0, 0.3333, 0.171], ["N", 0.0, 0.5, 0.1851], ["N", 0.1667, 0.8333, 0.1851], ["N", 0.0, 0.0, 0.1851], ["N", 0.1667, 0.3333, 0.1851], ["N", 0.3333, 0.6667, 0.1851], ["N", 0.3333, 0.1667, 0.1851], ["N", 0.5, 0.5, 0.1851], ["N", 0.6667, 0.8333, 0.1851], ["N", 0.5, 0.0, 0.1851], ["N", 0.6667, 0.3333, 0.1851], ["N", 0.8333, 0.6667, 0.1851], ["N", 0.8333, 0.1667, 0.1851], ["Ga", 0.0, 0.5, 0.228], ["Ga", 0.1667, 0.8333, 0.228], ["Ga", 0.0, 0.0, 0.228], ["Ga", 0.1667, 0.3333, 0.228], ["Ga", 0.3333, 0.6667, 0.228], ["Ga", 0.3333, 0.1667, 0.228], ["Ga", 0.5, 0.5, 0.228], ["Ga", 0.6667, 0.8333, 0.228], ["Ga", 0.5, 0.0, 0.228], ["Ga", 0.6667, 0.3333, 0.228], ["Ga", 0.8333, 0.6667, 0.228], ["Ga", 0.8333, 0.1667, 0.228], ["N", 0.1667, 0.6667, 0.2421], ["N", 0.3333, 1.0, 0.2421], ["N", 0.1667, 0.1667, 0.2421], ["N", 0.3333, 0.5, 0.2421], ["N", 0.5, 0.8333, 0.2421], ["N", 0.5, 0.3333, 0.2421], ["N", 0.6667, 0.6667, 0.2421], ["N", 0.8333, 1.0, 0.2421], ["N", 0.6667, 0.1667, 0.2421], ["N", 0.8333, 0.5, 0.2421], ["N", 0.0, 0.8333, 0.2421], ["N", 1.0, 0.3333, 0.2421], ["H", 0.3333, 1.0, 0.2644], ["H", 0.1667, 0.1667, 0.2644], ["H", 0.3333, 0.5, 0.2644], ["H", 0.5, 0.8333, 0.2644], ["H", 0.6667, 0.6667, 0.2644], ["H", 0.6667, 0.1667, 0.2644], ["H", 0.8333, 0.5, 0.2644], ["H", 0.0, 0.8333, 0.2644], ["H", 1.0, 0.3333, 0.2644], ["O", 0.6134, 0.7671, 0.8956], ["Hf", 0.1612, 0.1642, 0.6828], ["Hf", 0.1676, 0.8893, 0.8082], ["Y", 0.4102, 0.0065, 0.8687], ["Hf", 0.9597, 0.8138, 0.6818], ["O", 0.8187, 0.1605, 0.6551], ["O", 0.5161, 0.712, 0.8139], ["O", 0.9368, 0.1858, 0.8374], ["O", 0.9814, 0.8879, 0.8137], ["O", 0.5268, 0.4964, 0.9052], ["O", 0.4985, 0.1966, 0.7585], ["Hf", 0.6026, 0.1271, 0.7329], ["O", 0.4926, 0.8605, 0.8596], ["O", 0.4171, 0.3201, 0.8246], ["Y", 0.269, 0.0566, 0.7445], ["Hf", 0.2037, 0.6785, 0.9291], ["Hf", 0.8049, 0.3489, 0.8707], ["N", 0.6682, 0.283, 0.7021], ["O", 0.1463, 0.9782, 0.7037], ["Y", 0.0207, 0.6314, 0.7477], ["O", 0.05, 0.1809, 0.7222], ["O", 0.3234, 0.8618, 0.9079], ["O", 0.8137, 0.6949, 0.9073], ["O", 0.6809, 0.1348, 0.8712], ["N", 0.6961, 0.3087, 0.8136], ["Hf", 0.499, 0.6576, 0.6799], ["O", 0.8144, 0.5867, 0.7695], ["O", 0.1806, 0.2808, 0.9087], ["O", 0.8651, 0.7107, 0.9602], ["O", 0.8321, 0.8826, 0.7092], ["N", 0.4005, 0.1601, 0.9019], ["Y", 0.1429, 0.2074, 0.8107], ["O", 0.0312, 0.6665, 0.806], ["Hf", 0.4864, 0.2073, 0.8021], ["O", 0.819, 0.5631, 0.8581], ["N", 0.2041, 0.7295, 0.7044], ["O", 0.7385, 0.13, 0.7651], ["O", 0.0345, 0.6476, 0.9057], ["O", 0.8259, 0.6638, 0.6563], ["O", 0.6866, 0.6127, 0.8199], ["Hf", 0.3572, 0.0113, 0.9379], ["O", 0.9432, 0.4317, 0.8332], ["Y", 0.5193, 0.345, 0.6825], ["Hf", 0.1312, 0.5445, 0.809], ["Hf", 0.3547, 0.7573, 0.7351], ["N", 0.2932, 0.5229, 0.7169], ["N", 0.241, 0.4662, 0.831], ["O", 0.7332, 0.4039, 0.9061], ["Hf", 0.1012, 0.3684, 0.7482], ["O", 0.4756, 0.5402, 0.8556], ["N", 0.3167, 0.1578, 0.9596], ["Y", 0.008, 0.7973, 0.8768], ["Hf", 0.8663, 0.5592, 0.9342], ["O", 0.7631, 0.0953, 0.7102], ["O", 0.193, 0.8984, 0.8525], ["Hf", 0.2985, 0.9385, 0.6792], ["N", 0.9802, 0.002, 0.6599], ["N", 0.9983, 0.4228, 0.717], ["O", 0.5534, 0.5587, 0.7675], ["O", 0.288, 0.7301, 0.8248], ["Hf", 0.4011, 0.4468, 0.7379], ["Y", 0.5288, 0.3412, 0.935], ["Hf", 0.1604, 0.5462, 0.6865], ["Hf", 0.4412, 0.5055, 0.807], ["N", 0.6428, 0.8148, 0.6553], ["N", 0.4214, 0.0211, 0.8185], ["O", 0.1516, 0.1687, 0.857], ["O", 0.1228, 0.8257, 0.6548], ["O", 0.1582, 0.3187, 0.6598], ["N", 0.9764, 0.0341, 0.9599], ["O", 0.8647, 0.0339, 0.8988], ["Hf", 0.3668, 0.6426, 0.8578], ["O", 0.982, 0.1748, 0.777], ["O", 0.9035, 0.693, 0.7181], ["O", 0.7926, 0.8315, 0.8566], ["N", 0.781, 0.8565, 0.7663], ["O", 0.7041, 0.9755, 0.8206], ["O", 0.9611, 0.3507, 0.8898], ["Hf", 0.4889, 0.8827, 0.8083], ["O", 0.522, 0.053, 0.96], ["O", 0.4961, 0.4943, 0.6552], ["O", 0.2111, 0.8312, 0.9596], ["O", 0.18, 0.848, 0.7637], ["Hf", 0.0145, 0.2099, 0.8793], ["N", 0.2738, 0.3804, 0.7742], ["Hf", 0.6742, 0.6287, 0.8722], ["O", 0.4493, 0.9577, 0.6546], ["Hf", 0.7903, 0.9795, 0.6757], ["O", 0.3268, 0.6335, 0.6564], ["O", 0.0205, 0.5405, 0.9573], ["O", 0.9764, 0.4008, 0.7793], ["Hf", 0.8561, 0.0415, 0.7449], ["O", 0.4783, 0.8966, 0.7658], ["Hf", 0.4914, 0.6419, 0.932], ["Hf", 0.7756, 0.824, 0.8102], ["O", 0.4086, 0.991, 0.7185], ["O", 0.2404, 0.0903, 0.7912], ["O", 0.3137, 0.6113, 0.9012], ["Hf", 0.8198, 0.5281, 0.8128], ["O", 0.3375, 0.6529, 0.9581], ["N", 0.6548, 0.8004, 0.9552], ["O", 0.713, 0.4068, 0.9625], ["O", 0.3443, 0.2687, 0.715], ["Hf", 0.7407, 0.6839, 0.7421], ["Hf", 0.8384, 0.867, 0.9334], ["Hf", 0.8479, 0.3046, 0.6875], ["O", 0.4793, 0.4907, 0.96], ["Hf", 0.8373, 0.2314, 0.8043], ["O", 0.5822, 0.5606, 0.7102], ["Hf", 0.149, 0.1208, 0.9345], ["Hf", 0.6998, 0.9542, 0.8684], ["N", 0.3281, 0.1506, 0.6612], ["Y", 0.3527, 0.3112, 0.8745], ["O", 0.2079, 0.6049, 0.7654], ["O", 0.0635, 0.9441, 0.9127], ["O", 0.98, 0.4663, 0.6582], ["O", 0.5211, 0.7895, 0.7126]]}, "structure_after_r2scan": {"lattice_angstrom": [[9.567, 5.524, 0.0], [-9.567, 5.524, 0.0], [0.0, 0.0, 45.562]], "sites_fractional": [["Ga", 0.9969, 0.4895, 0.6181], ["Ga", 0.1585, 0.8251, 0.6143], ["Ga", 0.998, 0.995, 0.6176], ["Ga", 0.1665, 0.3255, 0.619], ["Ga", 0.3335, 0.6589, 0.6162], ["Ga", 0.3294, 0.1537, 0.6194], ["Ga", 0.4975, 0.4933, 0.615], ["Ga", 0.6615, 0.8226, 0.6146], ["Ga", 0.4917, 0.9866, 0.6158], ["Ga", 0.6649, 0.3269, 0.6071], ["Ga", 0.8287, 0.662, 0.616], ["Ga", 0.8333, 0.1602, 0.6146], ["N", 0.1631, 0.6573, 0.6032], ["N", 0.3281, 0.9917, 0.6013], ["N", 0.1666, 0.1611, 0.603], ["N", 0.3293, 0.4907, 0.6018], ["N", 0.4957, 0.8246, 0.6007], ["N", 0.4954, 0.3235, 0.6018], ["N", 0.6634, 0.6572, 0.6004], ["N", 0.8309, 0.9932, 0.6014], ["N", 0.6624, 0.1572, 0.6019], ["N", 0.8343, 0.4948, 0.6021], ["N", 0.9944, 0.8284, 0.6011], ["N", 0.0008, 0.3274, 0.6024], ["Ga", 0.1667, 0.6655, 0.5597], ["Ga", 0.3324, 0.9997, 0.5591], ["Ga", 0.1665, 0.1661, 0.5602], ["Ga", 0.3318, 0.4983, 0.5593], ["Ga", 0.4991, 0.8317, 0.5587], ["Ga", 0.4965, 0.3319, 0.5584], ["Ga", 0.6665, 0.6658, 0.5585], ["Ga", 0.8337, 0.9985, 0.559], ["Ga", 0.666, 0.1629, 0.558], ["Ga", 0.8363, 0.5023, 0.5584], ["Ga", 0.9993, 0.8339, 0.5589], ["Ga", 0.0016, 0.3332, 0.5596], ["N", 0.0, 0.5, 0.5448], ["N", 0.1667, 0.8333, 0.5448], ["N", 0.0, 0.0, 0.5448], ["N", 0.1667, 0.3333, 0.5448], ["N", 0.3333, 0.6667, 0.5448], ["N", 0.3333, 0.1667, 0.5448], ["N", 0.5, 0.5, 0.5448], ["N", 0.6667, 0.8333, 0.5448], ["N", 0.5, 0.0, 0.5448], ["N", 0.6667, 0.3333, 0.5448], ["N", 0.8333, 0.6667, 0.5448], ["N", 0.8333, 0.1667, 0.5448], ["Ga", 0.0, 0.5, 0.5018], ["Ga", 0.1667, 0.8333, 0.5018], ["Ga", 0.0, 0.0, 0.5018], ["Ga", 0.1667, 0.3333, 0.5018], ["Ga", 0.3333, 0.6667, 0.5018], ["Ga", 0.3333, 0.1667, 0.5018], ["Ga", 0.5, 0.5, 0.5018], ["Ga", 0.6667, 0.8333, 0.5018], ["Ga", 0.5, 0.0, 0.5018], ["Ga", 0.6667, 0.3333, 0.5018], ["Ga", 0.8333, 0.6667, 0.5018], ["Ga", 0.8333, 0.1667, 0.5018], ["N", 0.1667, 0.6667, 0.4878], ["N", 0.3333, 1.0, 0.4878], ["N", 0.1667, 0.1667, 0.4878], ["N", 0.3333, 0.5, 0.4878], ["N", 0.5, 0.8333, 0.4878], ["N", 0.5, 0.3333, 0.4878], ["N", 0.6667, 0.6667, 0.4878], ["N", 0.8333, 1.0, 0.4878], ["N", 0.6667, 0.1667, 0.4878], ["N", 0.8333, 0.5, 0.4878], ["N", 0.0, 0.8333, 0.4878], ["N", 1.0, 0.3333, 0.4878], ["Ga", 0.1667, 0.6667, 0.4448], ["Ga", 0.3333, 1.0, 0.4448], ["Ga", 0.1667, 0.1667, 0.4448], ["Ga", 0.3333, 0.5, 0.4448], ["Ga", 0.5, 0.8333, 0.4448], ["Ga", 0.5, 0.3333, 0.4448], ["Ga", 0.6667, 0.6667, 0.4448], ["Ga", 0.8333, 1.0, 0.4448], ["Ga", 0.6667, 0.1667, 0.4448], ["Ga", 0.8333, 0.5, 0.4448], ["Ga", 0.0, 0.8333, 0.4448], ["Ga", 1.0, 0.3333, 0.4448], ["N", 0.0, 0.5, 0.4308], ["N", 0.1667, 0.8333, 0.4308], ["N", 0.0, 0.0, 0.4308], ["N", 0.1667, 0.3333, 0.4308], ["N", 0.3333, 0.6667, 0.4308], ["N", 0.3333, 0.1667, 0.4308], ["N", 0.5, 0.5, 0.4308], ["N", 0.6667, 0.8333, 0.4308], ["N", 0.5, 0.0, 0.4308], ["N", 0.6667, 0.3333, 0.4308], ["N", 0.8333, 0.6667, 0.4308], ["N", 0.8333, 0.1667, 0.4308], ["Ga", 0.0, 0.5, 0.3878], ["Ga", 0.1667, 0.8333, 0.3878], ["Ga", 0.0, 0.0, 0.3878], ["Ga", 0.1667, 0.3333, 0.3878], ["Ga", 0.3333, 0.6667, 0.3878], ["Ga", 0.3333, 0.1667, 0.3878], ["Ga", 0.5, 0.5, 0.3878], ["Ga", 0.6667, 0.8333, 0.3878], ["Ga", 0.5, 0.0, 0.3878], ["Ga", 0.6667, 0.3333, 0.3878], ["Ga", 0.8333, 0.6667, 0.3878], ["Ga", 0.8333, 0.1667, 0.3878], ["N", 0.1667, 0.6667, 0.3737], ["N", 0.3333, 1.0, 0.3737], ["N", 0.1667, 0.1667, 0.3737], ["N", 0.3333, 0.5, 0.3737], ["N", 0.5, 0.8333, 0.3737], ["N", 0.5, 0.3333, 0.3737], ["N", 0.6667, 0.6667, 0.3737], ["N", 0.8333, 1.0, 0.3737], ["N", 0.6667, 0.1667, 0.3737], ["N", 0.8333, 0.5, 0.3737], ["N", 0.0, 0.8333, 0.3737], ["N", 1.0, 0.3333, 0.3737], ["H", 0.3333, 1.0, 0.3514], ["H", 0.1667, 0.1667, 0.3514], ["H", 0.3333, 0.5, 0.3514], ["H", 0.5, 0.8333, 0.3514], ["H", 0.6667, 0.6667, 0.3514], ["H", 0.6667, 0.1667, 0.3514], ["H", 0.8333, 0.5, 0.3514], ["H", 0.0, 0.8333, 0.3514], ["H", 1.0, 0.3333, 0.3514], ["Ga", 0.0072, 0.5126, 0.9984], ["Ga", 0.1743, 0.837, 0.999], ["Ga", 0.9979, 0.004, 0.9983], ["Ga", 0.1723, 0.3375, 0.0073], ["Ga", 0.339, 0.6725, 0.9989], ["Ga", 0.3338, 0.1697, 0.9987], ["Ga", 0.5047, 0.5023, 0.9999], ["Ga", 0.6641, 0.8314, 0.9974], ["Ga", 0.5033, 0.0138, 0.9978], ["Ga", 0.6811, 0.3493, 0.0006], ["Ga", 0.8382, 0.6754, 0.9995], ["Ga", 0.8357, 0.1652, 0.0058], ["N", 0.1739, 0.6706, 0.0142], ["N", 0.3355, 0.0053, 0.0143], ["N", 0.166, 0.1684, 0.015], ["N", 0.3383, 0.5054, 0.0146], ["N", 0.5028, 0.843, 0.0123], ["N", 0.5045, 0.3351, 0.0137], ["N", 0.6693, 0.6686, 0.0143], ["N", 0.8294, 0.9971, 0.015], ["N", 0.6745, 0.1765, 0.0137], ["N", 0.8467, 0.514, 0.0153], ["N", 0.0081, 0.8419, 0.0131], ["N", 0.0027, 0.339, 0.0126], ["Ga", 0.168, 0.6679, 0.0565], ["Ga", 0.3333, 0.0002, 0.0565], ["Ga", 0.1667, 0.1645, 0.0576], ["Ga", 0.3364, 0.5031, 0.0577], ["Ga", 0.5008, 0.8354, 0.0556], ["Ga", 0.5001, 0.3332, 0.0564], ["Ga", 0.6677, 0.6671, 0.0566], ["Ga", 0.8323, 0.9972, 0.0575], ["Ga", 0.6653, 0.1673, 0.0571], ["Ga", 0.8353, 0.5028, 0.0572], ["Ga", 0.0016, 0.8342, 0.056], ["Ga", 0.9999, 0.3356, 0.0579], ["N", 0.0, 0.5, 0.071], ["N", 0.1667, 0.8333, 0.071], ["N", 0.0, 0.0, 0.071], ["N", 0.1667, 0.3333, 0.071], ["N", 0.3333, 0.6667, 0.071], ["N", 0.3333, 0.1667, 0.071], ["N", 0.5, 0.5, 0.071], ["N", 0.6667, 0.8333, 0.071], ["N", 0.5, 0.0, 0.071], ["N", 0.6667, 0.3333, 0.071], ["N", 0.8333, 0.6667, 0.071], ["N", 0.8333, 0.1667, 0.071], ["Ga", 0.0, 0.5, 0.114], ["Ga", 0.1667, 0.8333, 0.114], ["Ga", 0.0, 0.0, 0.114], ["Ga", 0.1667, 0.3333, 0.114], ["Ga", 0.3333, 0.6667, 0.114], ["Ga", 0.3333, 0.1667, 0.114], ["Ga", 0.5, 0.5, 0.114], ["Ga", 0.6667, 0.8333, 0.114], ["Ga", 0.5, 0.0, 0.114], ["Ga", 0.6667, 0.3333, 0.114], ["Ga", 0.8333, 0.6667, 0.114], ["Ga", 0.8333, 0.1667, 0.114], ["N", 0.1667, 0.6667, 0.1281], ["N", 0.3333, 1.0, 0.1281], ["N", 0.1667, 0.1667, 0.1281], ["N", 0.3333, 0.5, 0.1281], ["N", 0.5, 0.8333, 0.1281], ["N", 0.5, 0.3333, 0.1281], ["N", 0.6667, 0.6667, 0.1281], ["N", 0.8333, 1.0, 0.1281], ["N", 0.6667, 0.1667, 0.1281], ["N", 0.8333, 0.5, 0.1281], ["N", 0.0, 0.8333, 0.1281], ["N", 1.0, 0.3333, 0.1281], ["Ga", 0.1667, 0.6667, 0.171], ["Ga", 0.3333, 1.0, 0.171], ["Ga", 0.1667, 0.1667, 0.171], ["Ga", 0.3333, 0.5, 0.171], ["Ga", 0.5, 0.8333, 0.171], ["Ga", 0.5, 0.3333, 0.171], ["Ga", 0.6667, 0.6667, 0.171], ["Ga", 0.8333, 1.0, 0.171], ["Ga", 0.6667, 0.1667, 0.171], ["Ga", 0.8333, 0.5, 0.171], ["Ga", 0.0, 0.8333, 0.171], ["Ga", 1.0, 0.3333, 0.171], ["N", 0.0, 0.5, 0.1851], ["N", 0.1667, 0.8333, 0.1851], ["N", 0.0, 0.0, 0.1851], ["N", 0.1667, 0.3333, 0.1851], ["N", 0.3333, 0.6667, 0.1851], ["N", 0.3333, 0.1667, 0.1851], ["N", 0.5, 0.5, 0.1851], ["N", 0.6667, 0.8333, 0.1851], ["N", 0.5, 0.0, 0.1851], ["N", 0.6667, 0.3333, 0.1851], ["N", 0.8333, 0.6667, 0.1851], ["N", 0.8333, 0.1667, 0.1851], ["Ga", 0.0, 0.5, 0.228], ["Ga", 0.1667, 0.8333, 0.228], ["Ga", 0.0, 0.0, 0.228], ["Ga", 0.1667, 0.3333, 0.228], ["Ga", 0.3333, 0.6667, 0.228], ["Ga", 0.3333, 0.1667, 0.228], ["Ga", 0.5, 0.5, 0.228], ["Ga", 0.6667, 0.8333, 0.228], ["Ga", 0.5, 0.0, 0.228], ["Ga", 0.6667, 0.3333, 0.228], ["Ga", 0.8333, 0.6667, 0.228], ["Ga", 0.8333, 0.1667, 0.228], ["N", 0.1667, 0.6667, 0.2421], ["N", 0.3333, 1.0, 0.2421], ["N", 0.1667, 0.1667, 0.2421], ["N", 0.3333, 0.5, 0.2421], ["N", 0.5, 0.8333, 0.2421], ["N", 0.5, 0.3333, 0.2421], ["N", 0.6667, 0.6667, 0.2421], ["N", 0.8333, 1.0, 0.2421], ["N", 0.6667, 0.1667, 0.2421], ["N", 0.8333, 0.5, 0.2421], ["N", 0.0, 0.8333, 0.2421], ["N", 1.0, 0.3333, 0.2421], ["H", 0.3333, 1.0, 0.2644], ["H", 0.1667, 0.1667, 0.2644], ["H", 0.3333, 0.5, 0.2644], ["H", 0.5, 0.8333, 0.2644], ["H", 0.6667, 0.6667, 0.2644], ["H", 0.6667, 0.1667, 0.2644], ["H", 0.8333, 0.5, 0.2644], ["H", 0.0, 0.8333, 0.2644], ["H", 1.0, 0.3333, 0.2644], ["O", 0.6581, 0.7872, 0.9005], ["Hf", 0.1706, 0.1559, 0.683], ["Hf", 0.1913, 0.8672, 0.8104], ["Y", 0.4317, 0.9919, 0.8697], ["Hf", 0.9691, 0.805, 0.6814], ["O", 0.8232, 0.1489, 0.655], ["O", 0.4824, 0.6741, 0.8114], ["O", 0.9303, 0.1529, 0.8382], ["O", 0.0126, 0.8921, 0.8178], ["O", 0.5511, 0.5046, 0.9061], ["O", 0.5029, 0.1744, 0.7586], ["Hf", 0.6095, 0.1072, 0.7334], ["O", 0.5199, 0.8446, 0.8588], ["O", 0.4292, 0.3066, 0.8246], ["Y", 0.2757, 0.0369, 0.7449], ["Hf", 0.217, 0.6835, 0.929], ["Hf", 0.8055, 0.3382, 0.8725], ["N", 0.6729, 0.2653, 0.7027], ["O", 0.1567, 0.9671, 0.7032], ["Y", 0.0302, 0.6155, 0.7472], ["O", 0.065, 0.1673, 0.7229], ["O", 0.3467, 0.8668, 0.9098], ["O", 0.857, 0.718, 0.9039], ["O", 0.6898, 0.123, 0.8706], ["N", 0.7012, 0.288, 0.8092], ["Hf", 0.5075, 0.6469, 0.6797], ["O", 0.8252, 0.5686, 0.768], ["O", 0.2063, 0.2943, 0.9054], ["O", 0.8624, 0.7121, 0.9592], ["O", 0.8382, 0.8668, 0.7084], ["N", 0.4321, 0.165, 0.8992], ["Y", 0.1602, 0.1867, 0.8101], ["O", 0.0343, 0.6477, 0.8075], ["Hf", 0.4899, 0.1844, 0.802], ["O", 0.7785, 0.5098, 0.8562], ["N", 0.2131, 0.7134, 0.7046], ["O", 0.7509, 0.1126, 0.7648], ["O", 0.0516, 0.6405, 0.9059], ["O", 0.8342, 0.66, 0.6555], ["O", 0.7061, 0.6141, 0.8158], ["Hf", 0.3405, 0.0169, 0.9345], ["O", 0.9381, 0.4097, 0.8344], ["Y", 0.5272, 0.3321, 0.6825], ["Hf", 0.1314, 0.5268, 0.8116], ["Hf", 0.3612, 0.7386, 0.7358], ["N", 0.3022, 0.51, 0.7175], ["N", 0.214, 0.4314, 0.8397], ["O", 0.7508, 0.4077, 0.9082], ["Hf", 0.1145, 0.3605, 0.7499], ["O", 0.4973, 0.5401, 0.8548], ["N", 0.3099, 0.1739, 0.9581], ["Y", 0.0353, 0.8891, 0.8732], ["Hf", 0.8874, 0.57, 0.9327], ["O", 0.775, 0.0843, 0.7102], ["O", 0.2053, 0.8846, 0.855], ["Hf", 0.3047, 0.9221, 0.6799], ["N", 0.9891, 0.9949, 0.6598], ["N", 0.0082, 0.4062, 0.718], ["O", 0.5722, 0.5491, 0.7658], ["O", 0.288, 0.7157, 0.8263], ["Hf", 0.4126, 0.4333, 0.7376], ["Y", 0.5435, 0.3401, 0.9356], ["Hf", 0.1668, 0.5278, 0.6865], ["Hf", 0.4749, 0.4971, 0.805], ["N", 0.6488, 0.8056, 0.6551], ["N", 0.4287, 0.9981, 0.819], ["O", 0.1628, 0.1404, 0.8573], ["O", 0.1312, 0.8153, 0.6546], ["O", 0.1643, 0.3122, 0.6602], ["N", 0.9671, 0.0333, 0.9591], ["O", 0.9177, 0.0416, 0.8954], ["Hf", 0.3702, 0.6233, 0.8571], ["O", 0.997, 0.1627, 0.7778], ["O", 0.9172, 0.6806, 0.717], ["O", 0.8042, 0.8224, 0.8554], ["N", 0.8144, 0.8484, 0.7655], ["O", 0.7143, 0.9514, 0.818], ["O", 0.9606, 0.3389, 0.8918], ["Hf", 0.5024, 0.8649, 0.8081], ["O", 0.5068, 0.0772, 0.9606], ["O", 0.5024, 0.4836, 0.6549], ["O", 0.2159, 0.8312, 0.9596], ["O", 0.1943, 0.8294, 0.7647], ["Hf", 0.0506, 0.2404, 0.8745], ["N", 0.2948, 0.3706, 0.7757], ["Hf", 0.6948, 0.6228, 0.8738], ["O", 0.4569, 0.9531, 0.6545], ["Hf", 0.7974, 0.9682, 0.6757], ["O", 0.3345, 0.6247, 0.6565], ["O", 0.0283, 0.5436, 0.9584], ["O", 0.9856, 0.3841, 0.781], ["Hf", 0.8733, 0.0324, 0.7445], ["O", 0.4916, 0.8822, 0.7658], ["Hf", 0.4984, 0.6416, 0.9323], ["Hf", 0.8113, 0.8239, 0.8091], ["O", 0.4151, 0.9728, 0.7188], ["O", 0.2559, 0.07, 0.792], ["O", 0.338, 0.6188, 0.9015], ["Hf", 0.8217, 0.5053, 0.8114], ["O", 0.3423, 0.6472, 0.9588], ["N", 0.6538, 0.8018, 0.9571], ["O", 0.725, 0.4163, 0.9632], ["O", 0.3544, 0.2551, 0.7152], ["Hf", 0.7563, 0.6721, 0.7405], ["Hf", 0.8282, 0.8574, 0.9342], ["Hf", 0.8538, 0.2906, 0.6883], ["O", 0.4876, 0.4925, 0.9601], ["Hf", 0.8423, 0.2112, 0.8039], ["O", 0.5911, 0.5478, 0.7094], ["Hf", 0.1413, 0.135, 0.9344], ["Hf", 0.7308, 0.9586, 0.8671], ["N", 0.3348, 0.1439, 0.6608], ["Y", 0.3715, 0.3029, 0.8734], ["O", 0.2129, 0.584, 0.7667], ["O", 0.135, 0.9732, 0.9161], ["O", 0.9839, 0.4549, 0.6586], ["O", 0.5298, 0.7759, 0.7131]]}, "definitions": "The barrier for holes is the channel's valence edge less the insulator's, and that for electrons is the insulator's conduction edge less the channel's. By our own rule, the glass's valence edge passes over one filled level for every 20 anions, which in oxides usually puts it 0.2 to 0.7 eV under the highest, and with nitrogen can put it further. Its conduction edge passes over up to as many empty levels that are spread over fewer than ten atoms.", "run_times": ["r²SCAN and HSE06 on the channel's crystal (4 atoms): 11 s on 16 vCPUs (Intel Xeon).", "melt, quench and vibrations of the glass with PET-MAD, 6 runs (101 atoms): 1,137 to 1,659 s each on 4 vCPUs (AMD EPYC, Intel Xeon).", "r²SCAN relaxation of the glass in the DFT code, 6 runs (101 atoms): 248 to 1,466 s each on 16 vCPUs (Intel Xeon).", "levels of the glass in the DFT code, once with HSE06 and twice with dielectric-dependent PBE0, 6 runs (101 atoms): 626 to 1,851 s each on 16 vCPUs (Intel Xeon).", "melt and quench of the insulator on the channel with PET-MAD, 10 runs (285 atoms): 1,179 to 1,441 s each on 16 vCPUs (AMD EPYC, Intel Xeon).", "r²SCAN relaxation of the stack in the DFT code, 10 runs (375 atoms): 516 to 1,378 s each on 16 vCPUs (Intel Xeon)."]}